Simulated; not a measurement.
{"formula": "ErMg", "space_group": "Pm-3m", "property": "optical response and colour of a metal", "method": {"name": "r²SCAN", "program": "our DFT code", "known_error": "In our tests on 21 metals, its reflectance near 633 nm missed the measured one by 4 percentage points in the median, but by 19 to 28 in copper, TiN and AuAl₂, and in an earlier test by 38 in VN."}, "notes": ["The spectrum is that of independent particles, without local fields or spin–orbit coupling. The free electrons' damping isn't calculated, but taken as 0.1 eV. The transitions between bands are smeared by 0.1 eV, and their lifetimes, which would smooth peaks and dips, are left out.", "A reflectance is a flat surface's at normal incidence, and the colour is that of its mirror reflection in daylight. They and ε are means over polarisations. The film is free-standing and has that mean ε, and the sunlight is AM1.5G. The sphere is far smaller than the wavelength, and a value for a range is a mean over photon energy. The dip is the lowest clear local minimum from 390 to 750 nm, and its place is only rough.", "The 4f electrons of Er are held in the core, so every transition from or to them is missing.", "The lowest plasmon is taken as the first energy at which ε₁ rises through zero with an ε₂ under 2, or under 5 if that zero is sharp. The strongest peak of energy loss can lie far higher. Over 8 eV ε₁ often grazes zero, so the plasmon can be many eV wide, and another zero could have counted. Its energy hasn't been tested against measurement.", "The remaining notes are on the crystal's structure and ground state.", "Er is calculated as trivalent, with its 4f electrons held in the core, so their moment and levels are left out. Its PAW file is pslibrary's, regenerated with an added f projector that was set by agreement with VASP."], "caution": "The crystal's structure or ground state is in some doubt; see the notes after the results.", "structure": {"cell": {"a": 3.762}, "sites": [["Er", "1a", 0, 0, 0], ["Mg", "1b", 0.5, 0.5, 0.5]], "relaxed_in": "r²SCAN", "starting_structure": "a measured one from the Crystallography Open Database"}, "values": {"unscreened_plasma_energy_of_free_electrons_eV": 4.41, "lowest_plasmon_eV": 11.97, "interband_onset_eV": null, "reflectance_percent": {"450 nm": 53, "550 nm": 55, "633 nm": 55, "650 nm": 56}, "permittivity_at_633_nm": {"ε1": -3.3, "ε2": 17}, "dip_in_reflectance": {"wavelength_nm": 480, "reflectance_percent": 51}, "interband_ε2": {"0.5 eV": 22, "0.75 eV": 18, "1 eV": 15, "1.25 eV": 20, "1.5 eV": 25, "2 eV": 17, "3 eV": 12, "5 eV": 4.0}, "plasmonic_quality_−ε1/ε2_at_633_nm": 0.2, "colour_CIELAB": {"L*": 79, "a*": 2, "b*": 1, "C*": 2}, "sunlight_absorbed_by_an_opaque_piece_percent": 43, "daylight_through_a_10_nm_film_percent": 29, "absorption_of_a_small_sphere_in_water_um2_per_um3": {"400 to 700 nm": 19, "700 to 1350 nm": 6.3}, "mean_interband_ε2_from_800_to_2500_nm": 19}, "ground_state": {"method": "r²SCAN", "program": "our DFT code", "energy_above_hull_meV_per_atom": 0, "magnetic_order_without_4f_moments": "none"}, "notes_on_the_results": {"notes": ["The mean ε₁ first rises through zero at 1.06 eV, but with an ε₂ of 16 that is too damped to count as a plasmon. The lowest zero that is sharp, or has little loss, is the plasmon at 11.97 eV.", "Up to 8 eV, the mean ε₂ of the transitions between bands has local peaks of 26 at 1.6 eV and 6.3 at 5.9 eV. It is already over 1 at 0.3 eV, the lowest energy that is looked at, so no onset is given. A clear window, in which it stays under 1 just above the plasmon, is looked for only where the plasmon lies under 5 eV.", "Between 0.5 and 5 eV, a small sphere of it in water absorbs with its most prominent peak at 4.38 eV, where its cross-section for each volume is 164 μm² per μm³ and ε is −2.9 + 2.7i. The sphere's plasmon needs ε₁ near −3.5 and a small ε₂.", "The remaining notes are on the crystal's structure and ground state.", "Learned potentials relaxed some other structures of this formula and put them higher, and DFT didn't calculate them, so one may still be lower."]}, "run_times": {"this_property": ["Our DFT code, r²SCAN single point with independent-particle optics (2 atoms, 1,024 k-points, 21 empty bands): 15 s on 4 vCPUs (AMD EPYC)."]}}